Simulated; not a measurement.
{"formula": "YAgSe2", "space_group": "P2_12_12_1", "property": "point defect", "of": {"defect": "Ag vacancy"}, "method": {"name": "HSE06 supercell at one k-point, with the atoms held where r²SCAN left them after a search in PBEsol, and corrected for its size", "program": "VASP 6.6.1, with our DFT code for the band gap and the permittivities, and pydefect 0.10.1 for the correction"}, "notes": ["Charges from +1 to −1 were calculated, in a supercell of 64 atoms whose images lie 10.9 Å apart. There, at one mean-value k-point, away from Γ, VASP relaxed eight defect structures with PBEsol, and then, with r²SCAN, the best at each charge that the defect held. A relaxation stops, often at its first step in the second functional, once it is predicted to gain under 4 meV more in the first or 8 meV in the second, and that gain is counted. One that runs out of steps may have up to 50 meV left. The size correction (after Kumagai and Oba) uses a static permittivity of 14.6 to 17.3 by axis.", "A shallow level's depth isn't the hybrid's own, since the model takes its mass and permittivity from the study in r²SCAN.", "The remaining notes are on the crystal's structure and ground state.", "A real form can lie above another if it is made at high pressure or temperature. DFT can also misrank two forms, as r²SCAN puts rutile above anatase, and hcp Co above bcc.", "r²SCAN puts Cu's and Ag's filled d levels too high, so such a compound's gap is typically 0.6 to 1.1 eV too narrow, and can close."], "caution": "Some of these results are doubtful; see the notes after them.", "structure": {"cell": {"a": 4.243, "b": 6.821, "c": 13.787}, "sites": [["Ag", "4a", 0.005, 0.2051, 0.3743], ["Y", "4a", 0.2302, 0.7055, 0.3725], ["Se", "4a", 0.2305, 0.5905, 0.7262], ["Se", "4a", 0.2349, 0.991, 0.5258]], "relaxed_in": "r²SCAN", "starting_structure": "a calculated one from the Materials Project"}, "values": {"host_band_gap_eV": 2.06, "stable_charges": [0, -1], "transition_levels": [{"charges": "0/-1", "above_valence_band_eV": 0.03, "below_conduction_band_eV": 2.03, "kind": "shallow acceptor"}]}, "ground_state": {"method": "r²SCAN", "program": "our DFT code", "energy_above_hull_meV_per_atom": 10, "magnetic_order": "none"}, "notes_on_the_results": {"notes": ["VASP then ran HSE06 on two of the defect's structures and on the perfect cell, with the atoms held. Those are the states that were stable in r²SCAN or might become so, and the hybrid hasn't tested any other charge. The valence-band top is the perfect cell's highest level, moved by r²SCAN's step from its k-point to the true top, and the gap of 2.1 eV is HSE06's by our DFT code.", "As the Fermi level rises through the gap, the defect's charge goes from 0 to −1. (0/−1) is shallow: no deeper state of its hole was found, and a hydrogen-like model with a calculated band mass of 0.57 free-electron masses binds it by roughly 0.03 eV. No positive state was found to be stable in the gap.", "Counting from the valence-band top, the study from r²SCAN's energies, in the same gap, has (0/−1) shallow, about 0.03 eV from the valence-band top by a hydrogen-like model.", "At a charge of −1, its 4 nearest Se (at first 2.71 to 2.74 Å away) move by under 0.05 Å on average.", "In HSE06 some of the charge is in a band at a charge of 0, so that state is left out.", "These further numbers aren't settled. A state at a charge of 0 isn't counted, since some of the charge is in a band. If it is counted, then by HSE06's own states, at 0 and −1, (0/−1) lies 0.06 eV inside the valence band. The energy of so spread a hole depends on the cell. At its one k-point, the perfect crystal's highest filled level lies 0.26 eV below the valence-band top, and the hole gains up to 0.08 eV by exchange with itself.", "The remaining notes are on the crystal's structure and ground state.", "The crystal lies 10 meV per atom above another structure of this formula, one built by analogy with a form of YAgTe₂, in space group P-42_1m."], "on_the_method": {"known_error": "This sort of defect wasn't checked systematically, but donors' levels deeper than 0.1 eV were 0.3 eV from measured ones on average, and anion vacancies' 0.5 eV."}}, "run_times": {"this_property": ["Our DFT code, r²SCAN single point (16 atoms, 24 k-points): 18 s on 4 vCPUs (AMD EPYC).", "Our DFT code, HSE06 single point with band energies (16 atoms, 24 k-points, bands at 2 k-points): 3.4 min on 16 vCPUs (AMD EPYC).", "Our DFT code, r²SCAN single point with band energies (16 atoms, 64 k-points, bands at 4 k-points): 32 s on 4 vCPUs (AMD EPYC).", "Our DFT code, r²SCAN DFPT Γ-point phonons, permittivity and Born charges with their ground state (16 atoms, 48 k-points, further k-points of its own for the field's response): 3.0 min on 16 vCPUs (AMD EPYC).", "pydefect, finite-size charge corrections, 10 runs: 2 to 3 s each on 4 vCPUs (AMD EPYC), summing to 26 s.", "Its runs, timed or not, include those on the perfect crystal, and the semilocal search for the defect's structures."]}}